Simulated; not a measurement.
{"formula": "La5Cu2Ge", "space_group": "I4/mcm", "property": "magnetic ground state among collinear orders", "method": {"name": "r²SCAN", "program": "dft", "known_error": "On metals with no moment on V to Ni or in an f shell in our tests, it told rightly whether a magnet has a net moment or is an antiferromagnet in 4 of 7, gave moments to 7 of 18 that have no magnetic order, and made weak magnets' moments several times too large. Its competing phases and elements may have used any of our builds. Put on one zero, their energies agreed within 0.13 meV per atom in nine of ten, but about one magnetic run in fifty ended in another state."}, "notes": ["The moments are spins alone, and a site's is that within a sphere whose radius is about 0.4 of its atom's shortest bond.", "A label such as La2 counts that element's sites, in the structure's order.", "The polarisation is averaged over about 0.1 eV."], "caution": "Some of these results are doubtful; see the notes after them.", "structure": {"cell": {"a": 8.25, "c": 13.03}, "sites": [["La", "4c", 0, 0, 0], ["La", "16l", 0.1624, 0.6624, 0.1471], ["Cu", "8h", 0.3786, 0.8786, 0], ["Ge", "4a", 0, 0, 0.25]], "relaxed_in": "r²SCAN", "starting_structure": "a calculated one from the Alexandria database"}, "values": {"magnetic_order": "ferromagnetic", "kind_of_order_is_decided_in_this_method": false, "net_moment_μB_per_formula_unit": 0.73, "magnetisation_T": 0.038, "site_moments_μB": {"La2": 0.06}, "spin_polarisation_at_fermi_level_percent": 1, "list_of_orders": [{"order": "parallel spins", "energy_meV_per_magnetic_atom": 0}, {"order": "no moments", "energy_meV_per_magnetic_atom": 5.4}]}, "ground_state": {"method": "r²SCAN", "program": "dft", "energy_above_hull_meV_per_atom": 45}, "notes_on_the_results": {"notes": ["By their coarse meshes of k-points, the list's energies can be several meV off.", "The magnetic order is undecided, since the lowest states are too close to rank with confidence. One of them has no moments, and the values are for another. DFT often gives a metal weak moments that the real one lacks, so this one's may not be real.", "No state is clearly lower than this one, of those found from seven collinear starts. The list's distances and energies, per magnetic atom, are from rougher runs with fewer k-points, on the structure relaxed from parallel spins. With the full k-points, and relaxed only where that promised a gain, the best other state lies 3.8 meV per magnetic atom higher. One rougher run, whose opposed spins are slight within the atomic spheres, ended 3.3 meV per magnetic atom above parallel spins, and isn't counted among the other states. The atoms that count as magnetic here are 4/5 of the La."]}}